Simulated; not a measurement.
{"formula": "MnCoAl2", "space_group": "P4/mmm", "property": "surface energy and work function", "of": {"face": "(1 0 0)", "terminations": ["MnCo, with 2 Al at 1.40 Å beneath it as cut", "2 Al, with MnCo at 1.40 Å beneath it as cut"]}, "method": {"name": "r²SCAN on a slab", "program": "dft", "known_error": "In our r²SCAN tests on four faces of Fe and Ni, work functions were 0.25 to 1.0 eV too low, and Fe's mean surface energy matched measurement; other magnets' are untested."}, "notes": ["The slab was started in the crystal's magnetic order, and no other was tried at the face.", "The surface stress is rough: in our test on one face of a metal, it went from 0.8 to 1.9 N/m with the mesh and the thickness.", "The moments are sizes, for each element's outermost atoms, however deep those lie. Each is within a sphere whose radius is about 0.4 of its atom's shortest bond, so a change in that bond at the face changes the value by that alone.", "The slab's two sides differ, so its energy and stress are their means, and any pair of numbers is in the order of the terminations.", "The slab is bare and stoichiometric. A learned potential (PET-OMat) chose its cut and starting positions, from which r²SCAN relaxed it, with its middle held. A reconstruction may have been missed, and no other thickness was tried.", "The remaining notes are on the crystal's structure and ground state.", "r²SCAN puts the magnetic metals Cr, Fe and Co too low in energy beside many of their compounds, so one that has been made can seem unstable, most of all where that element is among its competing phases.", "r²SCAN can give a metal moments that are too large, or that the real one lacks, and can choose the wrong order."], "caution": "Some of these results are doubtful; see the notes after them.", "values": {"mean_surface_energy_J_per_m2": 2.3, "work_function_eV": [4.01, 3.37], "mean_tensile_surface_stress_averaged_over_directions_N_per_m": 1.5, "outer_atoms_move_out_from_slab_middle_A": [{"Mn": 0.11, "Co": 0.1}, {"Al": -0.07}], "moment_within_spheres_of_topmost_atoms_μB": [{"Mn": 3.98}, {"Mn": 2.89}], "their_moment_within_spheres_in_the_crystal_μB": [{"Mn": 2.9}, {"Mn": 2.9}]}, "structure": {"cell": {"a": 2.801, "c": 6.32}, "sites": [["Mn", "1a", 0, 0, 0], ["Co", "1b", 0, 0, 0.5], ["Al", "2h", 0.5, 0.5, 0.2737]], "relaxed_in": "r²SCAN", "starting_structure": "a calculated one from the Materials Project", "slab": {"atoms": 16, "thickness_A": 11.2, "surface_cell": {"a": 2.8, "b": 6.32, "gamma": 90.0}}}, "ground_state": {"method": "r²SCAN", "program": "dft", "energy_above_hull_meV_per_atom": 20, "magnetic_order": "ferrimagnetic"}, "notes_on_the_results": {"notes": ["The final run leaves forces of up to 0.31 eV/Å, so the slab isn't fully relaxed.", "The final run lies 0.04 J/m² below the end of the relaxation, so it may be in another state of its spins or orbitals, in which the atoms weren't relaxed.", "The cut breaks 22.6 Co–Al (2.44 Å), 22.6 Mn–Al (2.63 Å), 11.3 Al–Al (2.80 Å), 5.6 Co–Co (2.80 Å) and 5.6 Mn–Mn (2.80 Å) bonds per nm², for the two new faces together.", "Another cut of this face gives 2.34 J/m².", "The remaining notes are on the crystal's structure and ground state.", "Learned potentials relaxed some other structures of this formula and put them higher, and DFT didn't calculate them, so one may still be lower."]}, "run_times": {"this_property": ["The learned potential PET-OMat, first guess at the structure, which DFT may not use (4 atoms): 8 s on 4 vCPUs (Intel Xeon).", "The learned potential PET-OMat, screening and relaxations of candidate slabs, 3 runs (at most 96 atoms): from 18 s (1 face) to 2.6 min (14 faces) on 16 vCPUs (AMD EPYC), summing to 3.4 min.", "r²SCAN relaxation in a fixed cell, 2 runs (spin-polarised, cell with vacuum): 38 s (12 atoms, 169 k-points, 5 steps) and 53 s (20 atoms, 65 k-points, 7 steps) on 16 vCPUs (Intel Xeon).", "r²SCAN single point, 4 runs (spin-polarised): from 23 s (4 atoms, 4,400 k-points) to 3.3 min (20 atoms, 140 k-points, cell with vacuum) on 4 vCPUs, summing to 6.5 min.", "r²SCAN relaxation in a fixed cell, 2 runs (spin-polarised, cell with vacuum): 36 s (16 atoms, 78 k-points, 4 steps) and 52 s (32 atoms, 39 k-points, 5 steps) on 16 vCPUs (AMD EPYC).", "r²SCAN single point, 3 runs (spin-polarised): from 24 s (8 atoms, 2,400 k-points) to 68 s (32 atoms, 100 k-points, cell with vacuum) on 16 vCPUs (AMD EPYC), summing to 2.2 min.", "r²SCAN single point (4 atoms, 4,320 k-points, spin-polarised): 31 s on 4 vCPUs (AMD EPYC).", "Together these used 2.8 vCPU-hours.", "These runs were for 4 cuts of its faces together."]}}